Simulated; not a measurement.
{"material": "amorphous SiO₂/largely crystalline HfO₂ with an oxide layer of 75% Mg and 25% Ge", "family": "dipole layers between amorphous silica and largely crystalline hafnia", "design": {"dopant": "Ge", "codopant": "Mg", "share": 75}, "added_cations_1e14_per_cm2": {"Ge": 1.81, "Mg": 5.44}, "method": "Learned potentials made this structure. NEP89 quenched the two films, and PET-MAD relaxed them, and then, with every mass set to 25 u, melted the middle of the stack at 5000 K, held it at 3200 K for 4.5 ps, cooled it to 1400 K in 9 ps and then to 100 K, and relaxed it. r²SCAN at 500 eV (PAW, Γ point, dipole correction) then relaxed it for up to 12 steps, towards 0.12 eV/Å. Atoms tagged 0 stayed where the potentials put them, and those tagged 2 moved as one body. The undoped stacks' and crystalline oxides' values were calculated beforehand in the DFT code, with the same PAW files. A threshold shift is the vacuum step of a blank, which is the same stack with a layer of HfO₂, less this stack's.", "check_against_measurements": "This method missed its check: for six elements, differences between mean shifts were 0.32 V off, where 0.25 was allowed and predicting no change gives 0.44. That supports a large change's direction, and not its size. The other quantities are unchecked. No measured shift was compared for Ge.", "limits": "There is no silicon channel, gate metal or fixed charge, and the layer was put at the interface by hand. The potentials have no explicit long-range electrostatics. PET-MAD's energies favour large dipoles more than r²SCAN's do, so it probably exaggerates differences between layers. The slab's free faces can set its gap. The melt's height is fixed by an assumed volume for each oxide, which the added thickness mostly repeats.", "note": "This is one small glass. Its step scatters from glass to glass by 0.6 to 1.2 V, depending on the layer, so only the mean of many is a prediction. A state's shares are as the DFT code divides it among the atoms, and another division would give other shares.", "zero_of_the_shifts": "The blank only adds HfO₂ to HfO₂, which should shift nothing, yet its vacuum step lies 0.26 ± 0.05 V from that of the stack with no layer, for an unknown cause. So the zero of these shifts is unsure by about that much, and those from the blank were mostly more negative than the measured ones.", "threshold_shift_of_all_cells_V": {"mean": -0.305, "standard_error": 0.086, "cells": 127, "mean_from_the_stack_with_no_layer": -0.042}, "r2SCAN": {"vacuum_step_hafnia_less_silica_eV": 0.28, "slab_gap_eV": 3.576, "highest_filled_state_shares": {"O": 0.96, "Si": 0.0, "Hf": 0.04, "Mg": 0.0, "Ge": 0.0}, "lowest_empty_state_shares": {"O": 0.55, "Si": 0.05, "Hf": 0.33, "Mg": 0.04, "Ge": 0.03}, "threshold_shift_V": -1.676, "largest_force_left_eV_per_angstrom": 0.189, "dopants": {"Ge": {"effective_coordination_number": 3.87, "oxygen_bond_angstrom": 1.751, "share_of_its_oxygens_on_Si": 0.12, "share_of_its_oxygens_on_Hf": 0.75}, "Mg": {"effective_coordination_number": 4.11, "oxygen_bond_angstrom": 1.972, "share_of_its_oxygens_on_Si": 0.43, "share_of_its_oxygens_on_Hf": 0.67}}, "Si_O_Si_bridges": 41, "oxygens_on_one_Si": 14, "O_O_bonds": 0}, "structure_from_the_learned_potentials": {"cell_angstrom": [10.5, 10.5, 28.0], "elements": "O O Si O Si O O O O O Si Si O O O O O O O Si O O Si O O O O O Si O O O O Si O Si O Si O O Si O O O Si O O O Si O Si Si Si Si Si O O O O O O O O O Si Si Si Si O Si O Si O O O Hf O O O O O O O Hf Hf O O O O O Hf Hf O O O O O O Hf Hf O O Hf O Hf O O Hf Hf O Hf Hf O O Hf O Hf O O Hf O O O O O O Hf O Hf O O Hf O O O Hf O Hf Hf O O Hf Hf O O Mg Ge O O Mg O Mg Mg O Mg O O O Mg O Ge O", "tags": "111011001000011111000100110010101011101010011011010000000011000001111111212212121112222111212211112111111221122112221222212122221122111211222112111111111111111111", "positions_angstrom": [[3.802, 3.365, 10.974], [10.215, 4.722, 9.341], [1.336, 0.717, 9.135], [2.556, 7.418, 8.532], [3.434, 1.807, 11.307], [6.496, 9.936, 12.634], [2.048, 0.667, 7.705], [3.734, 3.728, 5.772], [1.23, 9.643, 9.657], [0.396, 8.59, 7.488], [4.088, 7.032, 8.182], [5.14, 9.681, 6.653], [4.251, 5.845, 7.095], [0.787, 3.148, 18.24], [3.467, 6.072, 11.328], [8.473, 1.38, 13.636], [0.067, 7.411, 9.686], [1.945, 4.496, 12.437], [7.866, 5.01, 7.383], [4.957, 4.532, 6.456], [5.914, 10.472, 7.855], [8.305, 10.452, 9.006], [1.022, 4.642, 8.346], [4.654, 8.32, 7.392], [5.627, 7.69, 11.909], [6.341, 9.072, 10.037], [7.579, 8.41, 7.683], [7.849, 2.363, 8.122], [9.44, 1.502, 12.296], [9.134, 9.117, 5.611], [2.606, 1.578, 12.654], [1.551, 3.405, 7.434], [7.08, 3.968, 9.811], [1.189, 8.236, 8.836], [8.382, 8.439, 11.644], [9.906, 6.04, 10.289], [8.297, 6.05, 10.453], [7.139, 3.821, 8.202], [5.898, 5.283, 11.591], [9.204, 5.132, 5.24], [2.758, 4.572, 11.022], [6.347, 9.361, 5.578], [3.873, 10.435, 5.98], [2.171, 4.816, 9.518], [6.876, 8.821, 11.553], [7.524, 7.031, 5.496], [8.097, 4.348, 12.462], [10.397, 1.464, 9.018], [2.306, 0.413, 6.122], [2.427, 1.384, 10.101], [7.704, 5.474, 5.834], [7.001, 9.549, 8.678], [0.225, 5.644, 5.627], [2.143, 3.384, 5.892], [7.676, 8.526, 6.058], [5.615, 3.677, 7.673], [6.231, 4.824, 5.428], [2.024, 1.841, 5.388], [5.042, 6.679, 9.426], [8.58, 1.761, 10.866], [0.423, 7.21, 5.171], [0.58, 5.734, 7.221], [1.295, 9.807, 5.456], [1.266, 4.502, 5.063], [0.193, 8.676, 5.896], [5.018, 6.49, 11.009], [7.384, 4.869, 11.09], [8.754, 1.479, 9.265], [0.071, 6.038, 11.738], [5.15, 0.281, 13.002], [4.802, 0.994, 11.535], [1.034, 6.663, 16.047], [9.001, 6.96, 21.103], [0.151, 0.585, 19.242], [7.252, 9.712, 22.876], [5.504, 8.424, 22.496], [3.947, 0.859, 19.259], [2.006, 4.44, 20.913], [7.175, 10.32, 16.558], [3.756, 2.03, 22.935], [7.245, 0.508, 19.231], [5.606, 1.241, 14.207], [5.79, 1.958, 17.549], [9.008, 3.181, 22.501], [0.253, 0.596, 21.402], [5.51, 4.432, 20.916], [0.257, 2.03, 22.93], [3.206, 3.241, 18.807], [8.562, 2.342, 16.687], [10.126, 7.103, 16.693], [9.002, 8.424, 22.495], [9.148, 6.529, 18.397], [3.749, 9.714, 22.87], [7.253, 7.272, 22.923], [2.009, 0.691, 17.135], [8.503, 8.487, 18.103], [3.66, 5.966, 19.186], [7.356, 6.134, 19.398], [7.253, 5.841, 21.396], [7.064, 8.189, 16.372], [0.774, 2.211, 15.27], [1.382, 5.164, 16.727], [5.464, 10.478, 18.032], [8.942, 4.75, 17.564], [3.5, 8.902, 15.261], [3.751, 7.274, 22.922], [3.754, 4.469, 22.868], [1.978, 4.889, 18.681], [8.927, 10.398, 18.307], [0.249, 9.715, 22.867], [3.752, 5.843, 21.396], [1.955, 6.732, 12.893], [7.258, 6.39, 14.236], [7.258, 2.028, 22.937], [3.754, 0.596, 21.408], [0.255, 4.471, 22.864], [5.612, 6.436, 18.592], [5.507, 9.682, 20.918], [2.004, 6.962, 21.098], [5.508, 3.178, 22.503], [2.006, 1.71, 21.114], [6.824, 3.603, 15.117], [5.503, 6.956, 21.106], [10.404, 2.78, 12.481], [2.001, 9.686, 20.912], [9.006, 4.435, 20.913], [2.006, 3.182, 22.499], [5.507, 1.707, 21.121], [7.313, 1.488, 15.225], [6.887, 6.318, 16.942], [9.004, 1.71, 21.117], [7.255, 0.593, 21.409], [0.371, 5.972, 19.266], [5.622, 4.461, 18.129], [5.764, 8.382, 17.966], [2.002, 8.426, 22.492], [9.449, 4.435, 14.743], [5.091, 2.868, 19.133], [0.253, 5.845, 21.391], [7.258, 4.468, 22.871], [8.998, 9.685, 20.916], [10.143, 3.53, 16.551], [1.915, 1.538, 18.809], [0.254, 7.275, 22.918], [1.461, 8.44, 12.175], [5.498, 7.034, 13.811], [0.864, 0.508, 15.854], [3.561, 7.1, 13.933], [3.903, 9.826, 13.402], [1.866, 10.239, 12.831], [1.676, 9.961, 14.744], [1.509, 2.771, 13.535], [10.126, 4.603, 12.895], [2.277, 7.656, 16.327], [7.164, 4.057, 17.05], [9.864, 10.447, 16.48], [10.418, 0.216, 12.148], [4.232, 10.112, 16.594], [10.2, 8.918, 11.443], [0.835, 6.374, 14.45], [7.78, 4.766, 14.248], [5.542, 8.341, 15.185]]}, "structure_after_r2SCAN": {"cell_angstrom": [10.5, 10.5, 28.0], "elements": "O O Si O Si O O O O O Si Si O O O O O O O Si O O Si O O O O O Si O O O O Si O Si O Si O O Si O O O Si O O O Si O Si Si Si Si Si O O O O O O O O O Si Si Si Si O Si O Si O O O Hf O O O O O O O Hf Hf O O O O O Hf Hf O O O O O O Hf Hf O O Hf O Hf O O Hf Hf O Hf Hf O O Hf O Hf O O Hf O O O O O O Hf O Hf O O Hf O O O Hf O Hf Hf O O Hf Hf O O Mg Ge O O Mg O Mg Mg O Mg O O O Mg O Ge O", "tags": "111011001000011111000100110010101011101010011011010000000011000001111111212212121112222111212211112111111221122112221222212122221122111211222112111111111111111111", "positions_angstrom": [[3.725, 3.443, 10.993], [10.182, 4.699, 9.302], [1.334, 0.715, 9.139], [2.556, 7.418, 8.532], [3.333, 1.904, 11.356], [6.317, 9.924, 12.653], [2.048, 0.667, 7.705], [3.734, 3.728, 5.772], [1.256, 9.641, 9.648], [0.396, 8.59, 7.488], [4.088, 7.032, 8.182], [5.14, 9.681, 6.653], [4.251, 5.845, 7.095], [0.297, 3.461, 18.367], [3.365, 6.176, 11.34], [8.395, 1.467, 13.498], [0.058, 7.385, 9.654], [1.931, 4.596, 12.512], [7.866, 5.01, 7.383], [4.957, 4.532, 6.456], [5.914, 10.472, 7.855], [8.296, 10.453, 9.039], [1.022, 4.642, 8.346], [4.654, 8.32, 7.392], [5.478, 7.726, 11.925], [6.322, 9.067, 10.032], [7.579, 8.41, 7.683], [7.849, 2.363, 8.122], [9.39, 1.664, 12.219], [9.134, 9.117, 5.611], [2.444, 1.733, 12.668], [1.551, 3.405, 7.434], [7.057, 3.982, 9.797], [1.189, 8.236, 8.836], [8.25, 8.426, 11.75], [9.869, 6.019, 10.252], [8.258, 6.058, 10.43], [7.139, 3.821, 8.202], [5.796, 5.288, 11.502], [9.204, 5.132, 5.24], [2.685, 4.653, 11.076], [6.347, 9.361, 5.578], [3.873, 10.435, 5.98], [2.126, 4.86, 9.545], [6.748, 8.821, 11.586], [7.524, 7.031, 5.496], [7.926, 4.404, 12.494], [10.391, 1.444, 8.98], [2.306, 0.413, 6.122], [2.392, 1.415, 10.116], [7.704, 5.474, 5.834], [7.001, 9.549, 8.678], [0.225, 5.644, 5.627], [2.143, 3.384, 5.892], [7.676, 8.526, 6.058], [5.615, 3.677, 7.673], [6.231, 4.824, 5.428], [2.024, 1.841, 5.388], [5.013, 6.705, 9.436], [8.55, 1.894, 10.792], [0.423, 7.21, 5.171], [0.58, 5.734, 7.221], [1.295, 9.807, 5.456], [1.266, 4.502, 5.063], [0.193, 8.676, 5.896], [4.926, 6.517, 11.016], [7.304, 4.9, 11.075], [8.755, 1.492, 9.238], [0.007, 6.006, 11.708], [5.02, 0.323, 13.065], [4.692, 1.088, 11.627], [0.591, 6.839, 15.987], [8.48, 7.312, 21.144], [-0.405, 0.955, 19.267], [6.731, 10.065, 22.917], [4.984, 8.776, 22.538], [3.398, 1.189, 19.315], [1.485, 4.792, 20.954], [6.722, 10.703, 16.717], [3.235, 2.382, 22.976], [6.79, 0.742, 19.288], [5.595, 1.204, 14.272], [5.374, 2.301, 17.81], [8.487, 3.534, 22.542], [-0.268, 0.948, 21.443], [4.989, 4.784, 20.957], [-0.264, 2.382, 22.971], [2.686, 3.548, 18.726], [8.294, 2.366, 16.968], [9.633, 7.236, 16.542], [8.482, 8.777, 22.536], [8.59, 6.778, 18.256], [3.228, 10.067, 22.912], [6.732, 7.625, 22.964], [1.317, 0.832, 17.211], [8.189, 8.859, 18.052], [3.206, 6.231, 19.217], [6.881, 6.482, 19.447], [6.732, 6.193, 21.437], [6.624, 8.642, 16.558], [0.394, 2.481, 15.305], [0.928, 5.392, 16.772], [4.949, 10.819, 18.214], [8.37, 4.902, 17.543], [3.132, 9.173, 15.339], [3.23, 7.627, 22.963], [3.233, 4.822, 22.909], [1.464, 5.218, 18.766], [8.42, 10.853, 18.24], [-0.272, 10.068, 22.908], [3.231, 6.196, 21.437], [1.766, 6.806, 12.921], [6.703, 6.269, 14.22], [6.737, 2.38, 22.978], [3.233, 0.948, 21.45], [-0.266, 4.823, 22.905], [5.181, 6.734, 18.595], [4.986, 10.035, 20.959], [1.483, 7.315, 21.14], [4.987, 3.531, 22.544], [1.486, 2.063, 21.155], [6.655, 3.475, 15.184], [4.982, 7.309, 21.147], [10.293, 2.973, 12.487], [1.48, 10.038, 20.954], [8.485, 4.788, 20.954], [1.486, 3.534, 22.54], [4.986, 2.06, 21.162], [7.363, 1.49, 15.178], [6.6, 6.768, 17.039], [8.483, 2.063, 21.158], [6.734, 0.946, 21.45], [-0.198, 6.269, 19.253], [5.261, 4.774, 18.112], [5.316, 8.738, 18.095], [1.482, 8.779, 22.533], [9.087, 4.579, 14.823], [4.532, 3.333, 19.232], [-0.268, 6.198, 21.432], [6.737, 4.821, 22.912], [8.477, 10.038, 20.957], [9.747, 3.798, 16.666], [1.397, 1.806, 18.831], [-0.267, 7.627, 22.959], [1.256, 8.526, 12.24], [5.158, 7.285, 13.91], [0.365, 0.741, 15.764], [3.255, 7.278, 14.037], [3.681, 9.976, 13.443], [1.705, 10.373, 12.793], [1.374, 10.282, 14.715], [1.358, 2.928, 13.607], [9.889, 4.789, 13.053], [1.787, 7.9, 16.248], [6.716, 3.768, 17.219], [9.226, 10.716, 16.082], [10.347, 0.366, 12.015], [3.778, 10.408, 16.691], [10.025, 9.018, 11.505], [0.521, 6.396, 14.393], [7.419, 4.756, 14.273], [5.175, 8.623, 15.248]]}, "run_times": ["melt and quench of 2 cells with the learned potential PET-MAD, 64 runs (162 atoms): 1,965 to 5,062 s each on 4 vCPUs (AMD EPYC, Intel Xeon).", "r²SCAN relaxation, 128 runs (162 atoms): 95 to 1,274 s each on 16 vCPUs (AMD EPYC, Intel Xeon).", "HSE06 single point, 3 runs (162 atoms): 422 to 584 s each on 16 vCPUs (AMD EPYC)."]}